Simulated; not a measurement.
{"formula": "Hf4C3O", "space_group": "Cmmm", "property": "surface energy and work function", "of": {"face": "(1 1 0)", "termination": "half a plane of CO, with 2 Hf at 1.38 Å beneath it as cut"}, "method": {"name": "r²SCAN on a slab", "program": "dft", "known_error": "In our r²SCAN tests, work functions were 0.2 eV too low on average and up to 0.7 (37 faces of 16 crystals), and five elements' mean surface energies within 21% of measurement; compounds' are untested."}, "notes": ["The surface stress is rough: in our test on one face of a metal, it went from 0.8 to 1.9 N/m with the mesh and the thickness.", "The cut leaves half of one plane on each side, and a face that ends in a whole plane can have very different values.", "The slab is bare and stoichiometric. A learned potential (PET-OMat) chose its cut and starting positions, from which r²SCAN relaxed it. A reconstruction may have been missed, and no other thickness was tried.", "The values leave out spin–orbit coupling."], "values": {"surface_energy_J_per_m2": 2.65, "work_function_eV": 4.86, "tensile_surface_stress_averaged_over_directions_N_per_m": -0.4, "outer_atoms_move_out_from_slab_middle_A": {"C": -0.26, "O": -0.34}}, "structure": {"cell": {"a": 6.551, "b": 9.218, "c": 3.261}, "sites": [["Hf", "4g", 0.2628, 0, 0], ["Hf", "4j", 0, 0.2538, 0.5], ["C", "2c", 0.5, 0, 0.5], ["C", "4e", 0.25, 0.25, 0], ["O", "2d", 0, 0, 0.5]], "relaxed_in": "r²SCAN", "starting_structure": "a calculated one from the Alexandria database", "slab": {"atoms": 48, "thickness_A": 16.0, "surface_cell": {"a": 5.65, "b": 6.52, "gamma": 90.0}}}, "ground_state": {"method": "r²SCAN", "program": "dft", "energy_above_hull_meV_per_atom": 27, "magnetic_order": "none"}, "notes_on_the_results": {"notes": ["The cut breaks 16.3 Hf–C (2.31 Å) and 16.3 Hf–O (2.34 to 2.37 Å) bonds per nm², for the two new faces together."]}, "run_times": {"this_property": ["The learned potential PET-OMat, first guess at the structure, which DFT may not use (8 atoms): 10 s on 4 vCPUs (AMD EPYC).", "The learned potential PET-OMat, screening and relaxations of candidate slabs, 3 runs (at most 112 atoms): from 19 s (1 face) to 1.7 min (13 faces) on 16 vCPUs, summing to 2.6 min.", "r²SCAN relaxation in a fixed cell (40 atoms, 36 k-points, cell with vacuum, 6 steps): 5 s on one H100 GPU.", "r²SCAN relaxation in a fixed cell, 2 runs (cell with vacuum, 6 steps): 42 s (24 atoms, 72 k-points) and 2.5 min (48 atoms, 42 k-points) on 16 vCPUs (AMD EPYC).", "r²SCAN single point, 3 runs: from 74 s (8 atoms, 2,349 k-points) to 3.5 min (40 atoms, 81 k-points, cell with vacuum) on 4 vCPUs (Intel Xeon 6975P-C), summing to 6.1 min.", "r²SCAN single point, 3 runs: from 38 s (16 atoms, 1,170 k-points) to 2.3 min (48 atoms, 90 k-points, cell with vacuum) on 16 vCPUs (AMD EPYC), summing to 3.7 min.", "Together these used 3.0 vCPU-hours and 5 s of an H100.", "These runs were for 3 cuts of its faces together."]}}